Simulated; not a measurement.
{"formula": "Ca2AgZn4Ge3", "space_group": "P-4m2", "property": "orbital make-up of the electronic states", "method": {"name": "r²SCAN, with Löwdin's projections of the states", "program": "our DFT code", "known_error": "In our tests on 61 crystals, our DFT code and VASP agreed within 0.05 eV on a centre and 1 point on a share nine times in ten, but another choice of orbitals often changes a share by 10 to 60% of itself, and typically moves a centre by 0.1 eV, or by 0.3 for an early metal's d and 0.7 for a metal's p."}, "notes": ["Our DFT code projects the states on free atoms' orbitals, made orthogonal by Löwdin's method, and our own script averages over energy, so counts and shares are approximate.", "A shell's centre is the mean energy of the middle 80% of its filled states, over all its element's atoms, and its marks are the means around their 10% and 90% points. Its count includes its share of the bonds, so a formally empty shell has one too.", "In our tests against measurement (in arXiv:1505.05245 and arXiv:2007.11150), r²SCAN put the d states of Zn and Cd 1.6 to 3.2 eV too high.", "Energies are from the Fermi level, and states are counted down to −12 eV, or −17 for Zn 3d, Ge 4s and Ge 4p. A shell may have gaps between its marks, so its centre is a mean and needn't be a level. Weight in a distant band can pull a mark far out, and the centre too.", "Densities of states are of both spins, and are converged to about 5%, except beside narrow peaks and in dips. Those at the Fermi level are averaged over about 0.1 eV, so beside a steep edge they take in its tail.", "The rest of the states lies in shells that aren't named, such as most elements' outer s, or in no orbital, as between the atoms. Most metals' empty p shells aren't projected on, so their neighbours' counts and shares take in part of that weight.", "The empty d shell of Ca is projected on for the shares, and not for the counts.", "The d shell of Ca is wide enough to take in part of the neighbours' states, so its weight at the Fermi level can be too high."], "structure": {"cell": {"a": 4.182, "c": 10.87}, "sites": [["Ca", "2g", 0, 0.5, 0.2546], ["Ag", "1a", 0, 0, 0], ["Zn", "1c", 0.5, 0.5, 0.5], ["Zn", "1d", 0, 0, 0.5], ["Zn", "2g", 0, 0.5, 0.8607], ["Ge", "1b", 0.5, 0.5, 0], ["Ge", "2g", 0, 0.5, 0.6369]], "relaxed_in": "r²SCAN", "starting_structure": "a calculated one from the Alexandria database"}, "values": {"filled_shells": {"Ag 4d": {"electrons_per_atom": 9.8, "centre_eV": -5.24, "lower_mark_eV": -6.5, "upper_mark_eV": -4.1}, "Zn 3d": {"electrons_per_atom": 10.0, "centre_eV": -7.78, "lower_mark_eV": -8.0, "upper_mark_eV": -7.4}, "Ge 4s": {"electrons_per_atom": 1.7, "centre_eV": -8.85, "lower_mark_eV": -10.6, "upper_mark_eV": -3.7}, "Ge 4p": {"electrons_per_atom": 4.1, "centre_eV": -2.97, "lower_mark_eV": -6.4, "upper_mark_eV": -0.8}}, "states_at_the_fermi_level_per_eV_per_atom": 0.25, "mean_states_per_eV_per_atom_in_ranges_from_the_fermi_level": {"−1.5 to 0 eV": 0.32, "−0.3 to 0 eV": 0.24, "0 to 0.3 eV": 0.25, "0 to 1.5 eV": 0.22}, "shares_at_the_fermi_level_percent": {"Ge 4p": 40, "Ca 3d": 21, "Ge 4s": 2, "Zn 3d": 2, "Ag 4d": 2, "the rest": 32}, "states_at_the_fermi_level_per_eV_per_atom_of_its_element": {"Ca 3d": 0.27, "Ag 4d": 0.044, "Zn 3d": 0.011, "Ge 4s": 0.019, "Ge 4p": 0.34}}, "ground_state": {"method": "r²SCAN", "program": "our DFT code", "energy_above_hull_meV_per_atom": 24, "magnetic_order": "none"}, "notes_on_the_results": {"notes": ["Within 1.5 eV of the Fermi level the density of states, per eV and atom and averaged over about 0.1 eV, is highest (0.52) at the upper end of that range. Within 1.5 eV of the Fermi level it is lowest (0.12) at +0.90 eV."]}, "run_times": {"this_property": ["Our DFT code, r²SCAN single point with density of states, 2 runs (10 atoms, 324 k-points, 1,536-point k-mesh for the density of states): 29 to 32 s each on 16 vCPUs (AMD EPYC).", "Of these, the runs added for the analysis of the shells (methods run: r²SCAN) used 8.5 vCPU-minutes.", "Of these, the runs added for the analysis of the Fermi level (methods run: r²SCAN) used 7.7 vCPU-minutes.", "A calculation may also rest on runs that weren't added for it."]}}